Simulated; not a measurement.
{"material": "amorphous Y₀.₉Si₀.₁O₁.₅₅ on 4H-SiC", "family": "amorphous insulators on GaN and silicon carbide", "design": {"channel": "4H-SiC", "host": "Y", "guest": "Si", "share": 0.1, "nitrogen": 0}, "what": "one cell of amorphous Y₀.₉Si₀.₁O₁.₅₅", "formula": "Y36O62Si4", "method": "Quenched from the melt with the learned potential PET-MAD, which also gave the vibrations, and relaxed with its cell in r²SCAN (our DFT code). The gap with vibrations is from one snapshot, so its difference from the gap at rest is noisy. A gap is at Γ. It passes over one filled level for every 20 anions, and up to as many empty ones that are spread over fewer than ten atoms. The optical permittivity is from r²SCAN in VASP.", "check_against_measurements": {"summary": "Barriers for holes were compared with 18 photoemission values from three groups, mostly of simple oxides on GaN. A change of insulator within one group's values was 0.63 eV off, against 1.03 eV for predicting no change, but among the metal oxides alone it was hardly better than predicting no change. Barriers for electrons failed the same check (1.6 eV off, no better than no change), and oxynitrides, the interface's own dipole and the other properties are unchecked.", "properties": {"barrier for holes": {"bar": "missed, with an error in a change of 0.63 eV, where 0.5 was allowed and predicting no change gives 1.03", "least_change_taken_as_resolved": "0.65 eV"}}, "failed": {"barrier for electrons": "an error in a change of 1.63 eV, against a bar of 0.50 and 1.60 for predicting no change"}}, "known_limit": "Against 12 measured cases on GaN and SiC, ten of this method's conduction edges were within about 0.8 eV, as often high as low. MgO's was about 3 eV too low, and that of an oxide of Al and Ti 1.5 eV too high. So a change in the barrier for electrons between insulators was no better than predicting none.", "caveats": ["By our own rule, a cell is partly crystallised if its cations' strongest Bragg peak is over half a perfect crystal's. Glassy ones have 0.15 to 0.4 of it, and some lie between.", "The hybrid's gaps of these glasses can miss those of real films by about 2 eV either way. Silica's is 9.9 eV against a measured 8.9 (Afanas'ev and Stesmans, 2000), and MgO's barriers on GaN are 2.3 eV for holes and 0.1 for electrons, against a measured 1.2 and 2.8 (Supardan and colleagues, 2019)."], "quench_ps": 13.8, "partly_crystallised": false, "density_g_cm3": 4.886, "optical_permittivity_zz": 3.696, "gap_ev": {"r2scan": 4.222, "hse06": 5.238, "dielectric_dependent_pbe0": 6.163, "dielectric_dependent_pbe0_with_vibrations": 5.875}, "cations": {"Si": {"anions_around": 4.0, "median_bond_angstrom": 1.631}, "Y": {"anions_around": 6.528, "median_bond_angstrom": 2.308}}, "largest_force_left_ev_angstrom": 0.037, "structure_from_learned_potential": {"lattice_angstrom": [[11.379, 0.0, 0.0], [0.0, 11.379, 0.0], [0.0, 0.0, 11.379]], "sites_fractional": [["O", 0.3532, 0.9819, 0.7965], ["Y", 0.9608, 0.8672, 0.6214], ["Y", 0.1995, 0.372, 0.4295], ["O", 0.0782, 0.0174, 0.5339], ["Y", 0.1985, 0.8961, 0.4192], ["O", 0.1044, 0.7515, 0.5143], ["O", 0.638, 0.2547, 0.8055], ["Y", 0.4288, 0.3658, 0.2466], ["O", 0.6608, 0.7178, 0.037], ["O", 0.42, 0.4476, 0.8573], ["Y", 0.0182, 0.7322, 0.1221], ["O", 0.621, 0.6436, 0.5974], ["O", 0.9068, 0.7298, 0.2868], ["O", 0.9359, 0.2209, 0.8342], ["Y", 0.9894, 0.6223, 0.4219], ["Y", 0.7927, 0.4626, 0.9406], ["O", 0.4015, 0.0056, 0.0227], ["O", 0.3013, 0.2515, 0.326], ["Y", 0.042, 0.4437, 0.1368], ["O", 0.6099, 0.6837, 0.3451], ["O", 0.1081, 0.7712, 0.9418], ["Y", 0.2333, 0.9878, 0.1596], ["O", 0.1171, 0.9205, 0.7409], ["Y", 0.1145, 0.239, 0.9157], ["O", 0.652, 0.396, 0.6099], ["O", 0.2157, 0.6063, 0.7788], ["O", 0.1764, 0.8147, 0.2174], ["O", 0.7811, 0.1944, 0.6439], ["O", 0.4012, 0.5183, 0.1324], ["O", 0.5643, 0.1883, 0.329], ["Y", 0.2979, 0.5479, 0.9694], ["Y", 0.4874, 0.8403, 0.3374], ["Y", 0.7613, 0.7852, 0.8787], ["O", 0.9089, 0.4628, 0.7743], ["O", 0.1158, 0.0282, 0.2943], ["O", 0.7949, 0.2572, 0.4058], ["O", 0.0128, 0.2868, 0.4527], ["Y", 0.6906, 0.0948, 0.4607], ["O", 0.3354, 0.1997, 0.8745], ["Y", 0.7569, 0.8035, 0.3932], ["Y", 0.4902, 0.9086, 0.655], ["O", 0.3018, 0.2505, 0.5692], ["O", 0.4126, 0.5133, 0.6211], ["O", 0.1175, 0.5168, 0.3163], ["O", 0.582, 0.8148, 0.7968], ["Y", 0.516, 0.3127, 0.9499], ["Si", 0.8926, 0.3606, 0.4114], ["O", 0.8577, 0.7209, 0.53], ["Y", 0.2094, 0.0808, 0.6579], ["Y", 0.0377, 0.5936, 0.8501], ["Y", 0.2738, 0.6327, 0.5573], ["O", 0.9286, 0.0863, 0.0105], ["Y", 0.7809, 0.1123, 0.8478], ["Y", 0.5835, 0.6017, 0.1661], ["O", 0.3563, 0.5012, 0.3856], ["Y", 0.5222, 0.0892, 0.1686], ["O", 0.3308, 0.7504, 0.4068], ["O", 0.1598, 0.4737, 0.5851], ["Y", 0.7217, 0.309, 0.2121], ["Y", 0.4043, 0.1465, 0.4455], ["O", 0.8947, 0.4186, 0.2818], ["O", 0.3934, 0.7089, 0.916], ["O", 0.4458, 0.7547, 0.1686], ["O", 0.8948, 0.8477, 0.0287], ["Y", 0.7915, 0.5812, 0.6553], ["Y", 0.516, 0.8323, 0.9937], ["O", 0.0738, 0.2398, 0.1164], ["O", 0.1413, 0.4222, 0.939], ["Si", 0.3284, 0.0632, 0.9124], ["O", 0.3334, 0.9916, 0.539], ["Y", 0.959, 0.3121, 0.6708], ["Y", 0.2892, 0.3886, 0.7094], ["Y", 0.0155, 0.9362, 0.9031], ["Si", 0.6524, 0.2637, 0.66], ["Y", 0.7812, 0.9807, 0.1156], ["Y", 0.5116, 0.6227, 0.7588], ["O", 0.6011, 0.4396, 0.298], ["O", 0.3777, 0.7593, 0.6632], ["O", 0.6498, 0.9416, 0.2503], ["O", 0.3775, 0.999, 0.2867], ["Y", 0.2538, 0.7941, 0.8097], ["O", 0.6426, 0.4255, 0.0561], ["O", 0.1891, 0.0448, 0.9593], ["Y", 0.9782, 0.1, 0.3913], ["O", 0.8728, 0.3176, 0.0661], ["O", 0.1351, 0.2513, 0.7261], ["O", 0.4347, 0.2442, 0.102], ["O", 0.677, 0.1629, 0.0851], ["Si", 0.9384, 0.1951, 0.1041], ["O", 0.5931, 0.9245, 0.4917], ["O", 0.68, 0.961, 0.9585], ["O", 0.8634, 0.9519, 0.7795], ["O", 0.9136, 0.7151, 0.7622], ["Y", 0.2853, 0.6398, 0.2469], ["O", 0.8452, 0.9739, 0.4565], ["O", 0.8845, 0.4625, 0.5119], ["Y", 0.5491, 0.519, 0.4766], ["O", 0.8786, 0.1394, 0.2207], ["O", 0.932, 0.5673, 0.0238], ["O", 0.6985, 0.5875, 0.8277], ["O", 0.1611, 0.5936, 0.1028], ["O", 0.5616, 0.1718, 0.5918]]}, "structure_after_r2scan": {"lattice_angstrom": [[11.367, 0.006, -0.236], [0.006, 11.169, 0.207], [-0.236, 0.207, 11.534]], "sites_fractional": [["O", 0.3502, 0.9705, 0.8135], ["Y", 0.9584, 0.8713, 0.6157], ["Y", 0.2083, 0.3649, 0.4375], ["O", 0.083, 0.0092, 0.5297], ["Y", 0.2032, 0.8879, 0.4216], ["O", 0.103, 0.7421, 0.5115], ["O", 0.6498, 0.2838, 0.8008], ["Y", 0.4333, 0.3589, 0.2582], ["O", 0.6615, 0.7389, 0.0452], ["O", 0.4205, 0.4398, 0.8667], ["Y", 0.022, 0.7315, 0.1198], ["O", 0.5943, 0.6785, 0.6003], ["O", 0.9074, 0.7427, 0.278], ["O", 0.914, 0.2733, 0.8417], ["Y", 0.983, 0.6228, 0.4141], ["Y", 0.8015, 0.4356, 0.9206], ["O", 0.4003, 0.0093, 0.0328], ["O", 0.304, 0.2429, 0.3377], ["Y", 0.0412, 0.4376, 0.1377], ["O", 0.6158, 0.6867, 0.3468], ["O", 0.1093, 0.768, 0.9451], ["Y", 0.2253, 0.0022, 0.1647], ["O", 0.1167, 0.9069, 0.7387], ["Y", 0.0915, 0.2361, 0.9186], ["O", 0.6582, 0.4297, 0.6064], ["O", 0.2065, 0.6, 0.7847], ["O", 0.1795, 0.8145, 0.2169], ["O", 0.7846, 0.221, 0.6369], ["O", 0.4013, 0.5172, 0.1421], ["O", 0.5651, 0.1919, 0.3322], ["Y", 0.2961, 0.532, 0.9773], ["Y", 0.4862, 0.8373, 0.3307], ["Y", 0.7547, 0.7783, 0.8833], ["O", 0.9121, 0.4874, 0.7534], ["O", 0.1143, 0.0212, 0.3002], ["O", 0.8064, 0.2536, 0.3891], ["O", 0.0198, 0.2875, 0.4466], ["Y", 0.6954, 0.1134, 0.4742], ["O", 0.3518, 0.1978, 0.8702], ["Y", 0.7622, 0.8178, 0.3744], ["Y", 0.5021, 0.8591, 0.6324], ["O", 0.3022, 0.2314, 0.5776], ["O", 0.409, 0.4988, 0.6283], ["O", 0.1217, 0.5212, 0.3267], ["O", 0.5748, 0.8065, 0.8041], ["Y", 0.5259, 0.2998, 0.9589], ["Si", 0.8988, 0.3633, 0.4046], ["O", 0.8537, 0.7234, 0.5196], ["Y", 0.2126, 0.0657, 0.6604], ["Y", 0.0316, 0.6009, 0.8538], ["Y", 0.2588, 0.6205, 0.5765], ["O", 0.9316, 0.0938, 0.9952], ["Y", 0.7856, 0.1235, 0.8335], ["Y", 0.5837, 0.6041, 0.164], ["O", 0.3617, 0.4886, 0.3887], ["Y", 0.5187, 0.0899, 0.1796], ["O", 0.3437, 0.7377, 0.4188], ["O", 0.1549, 0.4463, 0.6014], ["Y", 0.7214, 0.3156, 0.2055], ["Y", 0.412, 0.1314, 0.4573], ["O", 0.8973, 0.4322, 0.279], ["O", 0.398, 0.6932, 0.9243], ["O", 0.4449, 0.7548, 0.1676], ["O", 0.8965, 0.8485, 0.0195], ["Y", 0.7809, 0.5974, 0.6507], ["Y", 0.508, 0.8389, 0.9857], ["O", 0.0776, 0.2226, 0.126], ["O", 0.1326, 0.416, 0.9499], ["Si", 0.3274, 0.0624, 0.9161], ["O", 0.3362, 0.9743, 0.5475], ["Y", 0.9749, 0.3366, 0.6627], ["Y", 0.2998, 0.3591, 0.7199], ["Y", 0.0149, 0.9327, 0.8926], ["Si", 0.6585, 0.2926, 0.6568], ["Y", 0.7722, 0.9742, 0.0981], ["Y", 0.5048, 0.6059, 0.7724], ["O", 0.6053, 0.4454, 0.297], ["O", 0.365, 0.7405, 0.6766], ["O", 0.6459, 0.9347, 0.2334], ["O", 0.3735, 0.999, 0.2915], ["Y", 0.2554, 0.7876, 0.8182], ["O", 0.6516, 0.4287, 0.0496], ["O", 0.1874, 0.0497, 0.957], ["Y", 0.9795, 0.0986, 0.3889], ["O", 0.8767, 0.3115, 0.0777], ["O", 0.1282, 0.2286, 0.7375], ["O", 0.4304, 0.2506, 0.1076], ["O", 0.6633, 0.1673, 0.0808], ["Si", 0.9408, 0.1824, 0.1066], ["O", 0.5817, 0.9505, 0.478], ["O", 0.6866, 0.9742, 0.9317], ["O", 0.8779, 0.9825, 0.7579], ["O", 0.9039, 0.7349, 0.7637], ["Y", 0.2858, 0.6346, 0.2513], ["O", 0.8423, 0.9804, 0.4611], ["O", 0.8871, 0.4606, 0.5054], ["Y", 0.5377, 0.5384, 0.4744], ["O", 0.879, 0.1108, 0.2111], ["O", 0.9298, 0.5594, 0.0165], ["O", 0.6997, 0.5846, 0.8262], ["O", 0.1619, 0.5866, 0.1073], ["O", 0.565, 0.2053, 0.5881]]}, "run_times": ["r²SCAN and HSE06 on the channel's crystal in our DFT code (8 atoms): 8 s on 16 vCPUs (Intel Xeon).", "melt, quench and vibrations of the glass with PET-MAD, 6 runs (102 atoms): 940 to 2,115 s each on 4 vCPUs (AMD EPYC, Intel Xeon).", "r²SCAN relaxation of the glass in our DFT code, 6 runs (102 atoms): 167 to 469 s each on 16 vCPUs (AMD EPYC, Intel Xeon).", "levels of the glass in our DFT code, once with HSE06 and twice with dielectric-dependent PBE0, 6 runs (102 atoms): 212 to 444 s each on 16 vCPUs (AMD EPYC, Intel Xeon).", "melt and quench of the insulator on the channel with PET-MAD, 10 runs (277 atoms): 770 to 5,447 s each on 16 vCPUs (AMD EPYC, Intel Xeon).", "r²SCAN relaxation of the stack in our DFT code, 10 runs (373 atoms): 178 to 652 s each on 16 vCPUs (AMD EPYC, Intel Xeon)."]}